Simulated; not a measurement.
{"formula": "KTl2YCl6", "space_group": "P2_1/c", "property": "refractive index and optical absorption", "method": {"name": "r²SCAN+rVV10 by independent particles, moved to HSE06's gap, without excitons, local fields, phonons or spin–orbit coupling", "program": "dft", "known_error": "In our tests on 54 crystals with direct gaps over 1.2 eV, it missed the refractive index measured below the gap by 3% on average, while Abbe numbers were about a quarter too high, and absorption near the edge was often only half the measured."}, "notes": ["If p, d or f levels of Tl form a band edge, spin–orbit coupling mixes them, which can brighten a weak or forbidden transition, though not one that parity forbids.", "The onsets share the error of HSE06's gap. In our tests on ten halides of Tl or Pb, HSE06 without spin–orbit coupling missed the measured gap by 0.3 eV on average, either way.", "In our tests on five halides of Tl or Pb, HSE06's gap with the coupling was 0.4 to 1.0 eV narrower than the measured one.", "The remaining notes are on the crystal's structure and ground state.", "The gap of a halide in r²SCAN+rVV10 is typically 25 to 35% too narrow, by our tests.", "With spin–orbit coupling a gap in r²SCAN+rVV10 is usually too narrow, so it needn't be nearer the real one than the gap without."], "caution": "Some of these results are doubtful; see the notes after them.", "structure": {"cell": {"a": 7.132, "b": 8.07, "c": 12.377, "beta": 121.6}, "sites": [["K", "2a", 0, 0, 0], ["Tl", "4e", 0.2072, 0.0843, 0.7439], ["Y", "2d", 0.5, 0, 0.5], ["Cl", "4e", 0.1463, 0.1639, 0.4558], ["Cl", "4e", 0.277, 0.7194, 0.4331], ["Cl", "4e", 0.3946, 0.0508, 0.2644]], "relaxed_in": "r²SCAN+rVV10", "starting_structure": "a calculated one from the Alexandria database"}, "values": {"refractive_index_at_long_wavelengths": 1.83, "electronic_permittivity": 3.36, "refractive_index_at_589_nm": 1.88, "refractive_index_at_589_nm_by_polarisation": {"nearly perpendicular to the ab plane": 1.86, "at 9° from a": 1.88, "along b": 1.89}, "birefringence_at_long_wavelengths": 0.019, "birefringence_at_589_nm": 0.021, "abbe_number": 28, "onset_of_direct_absorption_at_1_per_μm_eV": 5.38, "onset_above_band_gap_eV": 0.09, "onset_of_direct_absorption_at_10_per_μm_eV": 5.5, "direct_absorption_at_589_nm_per_μm": 0, "efficiency_of_an_ideal_solar_cell_0.5_μm_thick_by_direct_absorption_percent": 0.0}, "ground_state": {"method": "r²SCAN+rVV10", "program": "dft", "energy_above_hull_meV_per_atom": 24, "magnetic_order": "none"}, "notes_on_the_results": {"notes": ["Every transition is moved up by 0.60 eV, which makes the least direct gap 5.29 eV, as in HSE06. That is also its band gap.", "The transition across r²SCAN+rVV10's least direct gap, at Γ, is weak: its Kane energy 2|p|²/m is 0.03 eV, as a mean over polarisations. The first transition at that point whose mean Kane energy is 1 eV or more lies 0.14 eV higher.", "The polarisations' onsets lie close together: their spread, from where one reaches 1 per μm to where all do, is 0.08 eV.", "Up to 12 eV, the mean ε₂, smoothed by 0.1 eV, has peaks of 6.9 at 6.8 eV and 3.4 at 9.9 eV.", "Spin–orbit coupling, which is left out, narrows the least direct gap by 0.35 eV, and may move the onsets by as much."]}, "run_times": {"this_property": ["HSE06 single point with band energies (20 atoms, 12 k-points, bands at 9 k-points): 44 s on 16 vCPUs (Intel Xeon).", "r²SCAN+rVV10 single point with independent-particle optics (20 atoms, 36 k-points, 204 bands, k·p interpolation between the k-points): 43 s on 16 vCPUs (Intel Xeon).", "r²SCAN+rVV10 single point with independent-particle optics (20 atoms, 36 k-points, 1 k-point for the optics, 68 empty bands): 22 s on 16 vCPUs (Intel Xeon).", "Together these used 29 vCPU-minutes."]}}